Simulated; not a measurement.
{"formula": "Ge3Sb2O9", "space_group": "P6_3/m", "property": "point defect", "of": {"defect": "Sb on Ge's site"}, "method": {"name": "r²SCAN+rVV10 supercell at one k-point, searched from several starting structures in PBEsol, corrected for its size, and set against HSE06's band edges", "program": "VASP 6.6.1, with our DFT code for the band edges and the permittivity, and pydefect 0.10.1 for the correction"}, "notes": ["Charges from +1 to −1 were calculated, in a supercell of 84 atoms whose images lie 9.5 Å apart. There, at one mean-value k-point, away from Γ, VASP relaxed eleven defect structures with PBEsol, and then, with r²SCAN+rVV10, the best at each charge that the defect held. A relaxation stops, often at its first step in the second functional, once it is predicted to gain under 4 meV more in the first or 8 meV in the second, and that gain is counted. One that runs out of steps may have up to 50 meV left. The size correction (after Kumagai and Oba) uses a static permittivity of 6.8 to 9.0 by axis.", "Only the nearest neighbours are listed, so longer bonds may be left out.", "The remaining notes are on the crystal's structure and ground state.", "The gap in r²SCAN+rVV10 is typically 20 to 30% too narrow, by our tests."], "caution": "Some of these results are doubtful; see the notes after them.", "values": {"stable_charges": null, "transition_levels": null}, "structure": {"cell": {"a": 7.061, "c": 9.54}, "sites": [["Ge", "6h", 0.0815, 0.29, 0.25], ["Sb", "4f", "1/3", "2/3", 0.5184], ["O", "6h", 0.2649, 0.1917, 0.25], ["O", "12i", 0.0976, 0.433, 0.0985]], "relaxed_in": "r²SCAN+rVV10", "starting_structure": "a measured one from the Crystallography Open Database"}, "ground_state": {"method": "r²SCAN+rVV10", "program": "our DFT code", "energy_above_hull_meV_per_atom": 54, "magnetic_order": "none"}, "notes_on_the_results": {"notes": ["The band edges are HSE06's, by our DFT code, 4.5 eV apart. Aligned by the mean electrostatic potential, HSE06's valence-band top lies 0.50 eV below r²SCAN+rVV10's, and its conduction-band bottom 0.37 eV above r²SCAN+rVV10's, whose gap is 3.60 eV with the supercell's settings. These values leave out spin–orbit coupling, which narrows the ground state's gap by 0.02 eV. Unless it is said below, a deep level stays put while those edges move, so its depth changes by that edge's shift.", "The defect's levels aren't settled, since at a charge of +1 the whole cell rearranged. Started from the same rearrangement, the perfect supercell gains nothing that matters in PBEsol, so the rearrangement is the defect's own, and reaches too far for this cell.", "The study goes on without counting those runs of the defect, so none of the numbers below is settled. As the Fermi level rises through the gap, the defect's charge goes from +1 to 0, then −1. (+1/0) isn't settled: it comes out 1.45 eV above the valence-band top and 3.03 eV below the conduction-band bottom, but would move towards the trapped hole's level by as much as that one is too deep. The crossing (+1/−1) doesn't depend on that, and lies 1.73 eV above the valence-band top. (0/−1) lies 2.01 eV above the valence-band top and 2.46 eV below the conduction-band bottom: its hole traps itself on and around one Sb (one with 4 O neighbours). That comes from the closed shell's own orbital, counted from the band edge, which avoids the self-interaction that spreads such a carrier. This level moves with that edge, so HSE06's shift is no part of its depth. In our tests a carrier that spreads this far over its neighbours came out 0.2 to 0.3 eV too deep in a cell of the usual size.", "At a charge of +1, it has 4 O at 1.86 to 1.90 Å, where Ge had 4 O at 1.73 to 1.76 Å. At a charge of −1, it has 4 O at 1.99 to 2.22 Å, where Ge had 4 O at 1.73 to 1.76 Å, and lies 0.6 Å off the site, and 3 O atoms have moved 1.1 to 1.2 Å off their sites. At a charge of 0 the defect has the trapped hole. 32% of its orbital is on one Sb, with 44% in all on two O nearby. The Sb's 4 bonds to O, of 1.99 to 2.22 Å, shorten by between 0.04 and 0.22 Å. The Sb moves 0.23 Å relative to those neighbours. A bond breaks between one Ge and one O, which part from 1.99 to 2.92 Å.", "Formation energy, not settled: 0.82 eV with the Fermi level in mid-gap (−0.40 eV at the valence-band top and −1.41 eV at the conduction-band bottom), under the conditions of growth that favour the defect most, with chemical potentials, counted from the elements at 0 K, of −0.35 eV for Sb and −1.35 eV for Ge, in equilibrium with solid GeO₂ from the Materials Project and solid SbO₂ from the Materials Project. Under the conditions that favour it least, it costs 0.12 eV more. Where the energy is below zero, the defect would form until it had moved the Fermi level. These energies put the crystal 54 meV per atom above its competing phases of other formulas, so it is taken as level with them, which narrows the chemical potentials' range or fixes them.", "At a charge of 0 the defect can capture an electron from the conduction-band bottom, which frees 2.46 eV. Its luminescence isn't settled, since its levels aren't, so these numbers are only for information. The atoms then move, by 6.3 amu^½ Å in mass-weighted distance, and give 1.17 eV to phonons, so the emission peaks at 1.30 eV. Of that relaxation, 0.30 eV is the correction for the cell's size, mostly for the ions' polarisation beyond it. The motion and its forces are only those within the cell. By the forces that set off that motion, the phonons' mean energy is 56 meV, and so the Huang–Rhys factor is 21. That makes the band 0.60 eV wide at half its height in the cold, and 0.68 eV at 300 K. The two states' parabolas cross 0.36 eV up, which is the classical barrier to capture without light. Any error in HSE06's gap passes into these energies.", "At a charge of +1 at least one starting structure didn't settle, or rearranged the whole cell, and is left out.", "These further numbers aren't settled. Another state at a charge of +1 isn't counted, since the whole cell rearranged. If it is counted, then by r²SCAN+rVV10's own states, at +1, 0 and −1, without the trapped one, (+1/−1) lies 1.92 eV above the valence-band top."], "on_the_method": {"known_error": "This sort of defect wasn't checked systematically, but donors' levels deeper than 0.1 eV were 0.4 eV from measured ones on average, and anion vacancies' 0.6 eV; formation energies were 0.5 eV off for Schottky and Frenkel pairs, nearly all in halides, and a like calculation of neutral oxygen vacancies was 0.8 eV off."}}, "run_times": {"this_property": ["Our DFT code, r²SCAN single point (28 atoms, 48 k-points): 13 s on 4 vCPUs (AMD EPYC).", "Our DFT code, r²SCAN single point (28 atoms, 108 k-points): 10 s on 16 vCPUs (AMD EPYC).", "Our DFT code, r²SCAN single point with band energies, 3 runs (28 atoms, 48 k-points): from 8 s (bands at 14 k-points) to 14 s (bands at 39 k-points) on 16 vCPUs (AMD EPYC), summing to 31 s.", "Our DFT code, HSE06 single point with band energies (28 atoms, 18 k-points, bands at 1 k-point): 85 s on 16 vCPUs (Intel Xeon).", "Our DFT code, r²SCAN single point with band energies (28 atoms, 48 k-points, bands at 4 k-points): 11 s on 4 vCPUs (AMD EPYC).", "Our DFT code, r²SCAN DFPT Γ-point phonons, permittivity and Born charges with their ground state (28 atoms, 48 k-points, further k-points of its own for the field's response): 7 s on one H100 GPU.", "pydefect, finite-size charge corrections, 20 runs: 2 to 4 s each on 4 vCPUs, summing to 54 s.", "Its runs, timed or not, include those on the perfect crystal, and any on an element, but not those behind its hull of competing phases."]}}